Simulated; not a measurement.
{"formula": "CaPd3In2", "space_group": "P6_3/mmc", "property": "orbital make-up of the electronic states", "method": {"name": "r²SCAN, with Löwdin's projections of the states", "program": "our DFT code", "known_error": "In our tests on 61 crystals, our DFT code and VASP agreed within 0.05 eV on a centre and 1 point on a share nine times in ten, but another choice of orbitals often changes a share by 10 to 60% of itself, and typically moves a centre by 0.1 eV, or by 0.3 for an early metal's d and 0.7 for a metal's p."}, "notes": ["Our DFT code projects the states on free atoms' orbitals, made orthogonal by Löwdin's method, and our own script averages over energy, so counts and shares are approximate.", "A shell's centre is the mean energy of the middle 80% of its filled states, over all its element's atoms, and its marks are the means around their 10% and 90% points. Its count includes its share of the bonds, so a formally empty shell has one too.", "Energies are from the Fermi level, and states are counted down to −12 eV, or −17 for In 5s and In 5p. A shell may have gaps between its marks, so its centre is a mean and needn't be a level. Weight in a distant band can pull a mark far out, and the centre too.", "Densities of states are of both spins, and are converged to about 5%, except beside narrow peaks and in dips. Those at the Fermi level are averaged over about 0.1 eV, so beside a steep edge they take in its tail.", "The rest of the states lies in shells that aren't named, such as most elements' outer s, or in no orbital, as between the atoms. Most metals' empty p shells aren't projected on, so their neighbours' counts and shares take in part of that weight.", "The empty d shell of Ca is projected on for the shares, and not for the counts.", "The d shell of Ca is wide enough to take in part of the neighbours' states, so its weight at the Fermi level can be too high.", "These states are calculated without spin–orbit coupling, which would split In 5p."], "caution": "The crystal's structure or ground state is in some doubt; see the notes after the results.", "values": {"filled_shells": {"Pd 4d": {"electrons_per_atom": 9.4, "centre_eV": -2.97, "lower_mark_eV": -4.2, "upper_mark_eV": -1.9}, "In 5s": {"electrons_per_atom": 1.2, "centre_eV": -5.78, "lower_mark_eV": -8.0, "upper_mark_eV": -1.3}, "In 5p": {"electrons_per_atom": 2.1, "centre_eV": -2.91, "lower_mark_eV": -5.9, "upper_mark_eV": -0.4}}, "states_at_the_fermi_level_per_eV_per_atom": 0.39, "mean_states_per_eV_per_atom_in_ranges_from_the_fermi_level": {"−1.5 to 0 eV": 0.39, "−0.3 to 0 eV": 0.44, "0 to 0.3 eV": 0.34, "0 to 1.5 eV": 0.36}, "shares_at_the_fermi_level_percent": {"In 5p": 42, "Pd 4d": 25, "Ca 3d": 12, "In 5s": 7, "the rest": 14}, "states_at_the_fermi_level_per_eV_per_atom_of_its_element": {"Ca 3d": 0.28, "Pd 4d": 0.2, "In 5s": 0.077, "In 5p": 0.49}}, "structure": {"cell": {"a": 4.595, "c": 12.707}, "sites": [["Ca", "2b", 0, 0, 0.25], ["Pd", "2a", 0, 0, 0], ["Pd", "4f", "1/3", "2/3", 0.1308], ["In", "4f", "1/3", "2/3", 0.5846]], "relaxed_in": "r²SCAN", "starting_structure": "a calculated one from the Open Quantum Materials Database"}, "ground_state": {"method": "r²SCAN", "program": "our DFT code", "energy_above_hull_meV_per_atom": 15, "magnetic_order": "none"}, "notes_on_the_results": {"notes": ["Within 1.5 eV of the Fermi level the density of states, per eV and atom and averaged over about 0.1 eV, is highest (0.48) at −0.30 eV. Within 1.5 eV of the Fermi level it is lowest (0.25) at −1.25 eV.", "The remaining notes are on the crystal's structure and ground state.", "The crystal lies 15 meV per atom above another structure of this formula, one from our own calculations in space group P6mm."]}, "run_times": {"this_property": ["Our DFT code, r²SCAN single point with density of states, 2 runs (12 atoms, 243 k-points, 1,734-point k-mesh for the density of states): 20 to 21 s each on 16 vCPUs (AMD EPYC).", "Of these, the runs added for the analysis of the shells (methods run: r²SCAN) used 5.6 vCPU-minutes.", "Of these, the runs added for the analysis of the Fermi level (methods run: r²SCAN) used 5.3 vCPU-minutes.", "A calculation may also rest on runs that weren't added for it."]}}